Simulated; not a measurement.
{"formula": "Cu3NbSe2S2", "space_group": "Cmm2", "property": "point defect", "of": {"defect": "Nb on Cu's site", "site": ["Cu", "2a", 0, 0, 0]}, "method": {"name": "r²SCAN supercell at one k-point, searched from several starting structures in PBEsol, corrected for its size, and set against HSE06's band edges", "program": "VASP 6.6.1, with our DFT code for the band edges and the permittivity, and pydefect 0.10.1 for the correction"}, "notes": ["The remaining notes are on the crystal's structure and ground state.", "r²SCAN puts Cu's and Ag's filled d levels too high, so such a compound's gap is typically 0.6 to 1.1 eV too narrow, and can close."], "caution": "Some of these results are doubtful; see the notes after them.", "structure": {"cell": {"a": 7.763, "b": 8.004, "c": 5.568}, "sites": [["Cu", "2a", 0, 0, 0], ["Cu", "4c", 0.25, 0.25, 0.4815], ["Nb", "2a", 0, 0, 0.4952], ["Se", "4d", 0.2585, 0, 0.7445], ["S", "4e", 0, 0.2344, 0.2519]], "relaxed_in": "r²SCAN", "starting_structure": "a calculated one from the Materials Project"}, "values": {"host_band_gap_eV": 2.32, "stable_charges": [2, 1, 0, -1], "transition_levels": [{"charges": "+2/+1", "above_valence_band_eV": 0.21, "below_conduction_band_eV": 2.11}, {"charges": "+1/0", "above_valence_band_eV": 1.12, "below_conduction_band_eV": 1.2}, {"charges": "0/-1", "above_valence_band_eV": 1.95, "below_conduction_band_eV": 0.37}], "formation_energy_with_fermi_level_at_valence_band_top_eV": {"+2": 1.94, "+1": 2.15, "0": 3.26, "-1": 5.21, "-2": 8.05}, "formation_energy_with_fermi_level_in_mid_gap_eV": 3.26, "growth_for_these_energies": {"favours_the_defect": "most", "chemical_potentials_from_elements_at_0_K_eV": {"Nb": -2.29, "Cu": 0.0}, "in_equilibrium_with": ["elemental Cu", "solid Cu₃NbSe₃S from OQMD", "solid Cu₂Nb₃S₆ from our own calculations"]}, "opposite_growth": {"chemical_potentials_from_elements_at_0_K_eV": {"Nb": -3.41, "Cu": -0.14}, "in_equilibrium_with": ["solid Cu₃NbSeS₃ from OQMD", "solid Cu₃Se₂S from OQMD"], "adds_to_formation_energy_eV": 0.98}, "unpaired_electrons": {"+2": 0, "+1": 1, "0": null, "-1": 1}, "capture_of_a_carrier": {"charge_before": 1, "captures": "electron", "zero_phonon_line_eV": 1.2, "relaxation_energy_eV": 0.05, "mean_phonon_energy_meV": null, "huang_rhys_factor": null, "classical_barrier_to_nonradiative_capture_eV": null, "emission_peak_if_radiative_eV": 1.14, "emission_width_at_300_K_eV": 0.13}}, "ground_state": {"method": "r²SCAN", "program": "our DFT code", "energy_above_hull_meV_per_atom": 0, "magnetic_order": "none"}, "notes_on_the_results": {"notes": ["Charges from +4 to −2 were calculated, in a supercell of 48 atoms whose images lie 9.8 Å apart. There, at one mean-value k-point, away from Γ, VASP relaxed 26 defect structures with PBEsol, and then, with r²SCAN, the best at each charge that the defect held. A relaxation stops, often at its first step in the second functional, once it is predicted to gain under 4 meV more in the first or 8 meV in the second, and that gain is counted. One that runs out of steps may have up to 50 meV left. The size correction (after Kumagai and Oba) uses a static permittivity of 6.8 to 6.9 by axis. Of two sites it is on the one that is lowest at a charge of +4, by 0.30 eV in PBEsol. Its other charges were started only there, and on another site its levels may differ.", "Aligned by the mean electrostatic potential, HSE06's valence-band top lies 0.52 eV below r²SCAN's, and its conduction-band bottom 0.17 eV above r²SCAN's, whose gap is 1.63 eV with the supercell's settings. Unless it is said below, a deep level stays put while those edges move, so its depth changes by that edge's shift.", "At a charge of +2, it has 2 S at 2.42 Å, 2 Se at 2.54 Å and 2 Nb at 2.82 to 2.85 Å, where Cu had 2 S at 2.34 Å, 2 Se at 2.46 Å and 2 Nb at 2.76 to 2.81 Å. At a charge of +1, with one unpaired electron and 78% of the atoms' spin on three Nb, it has 2 S at 2.41 Å, 2 Se at 2.54 Å and 2 Nb at 2.84 to 2.88 Å, where Cu had 2 S at 2.34 Å, 2 Se at 2.46 Å and 2 Nb at 2.76 to 2.81 Å. At a charge of 0, with two unpaired electrons and 52% of the atoms' spin on one Nb, it has 2 S at 2.44 Å, 2 Se at 2.57 Å and 2 Nb at 2.84 to 2.87 Å, where Cu had 2 S at 2.34 Å, 2 Se at 2.46 Å and 2 Nb at 2.76 to 2.81 Å. At a charge of −1, with one unpaired electron and 65% of the atoms' spin on one Nb, it has 2 S at 2.42 Å, 2 Se at 2.55 Å and 2 Nb at 2.86 to 2.91 Å, where Cu had 2 S at 2.34 Å, 2 Se at 2.46 Å and 2 Nb at 2.76 to 2.81 Å.", "At a charge of +1 the defect can capture an electron from the conduction-band bottom, which frees 1.20 eV. The atoms then move, by 1.5 amu^½ Å in mass-weighted distance, and give 0.05 eV to phonons, so the emission peaks at 1.14 eV. They relax too little within the cell for the phonons' energy to be told from noise, but by a classical estimate the band is 0.13 eV wide at half its height at 300 K. As it came, that energy is 27 meV, for a Huang–Rhys factor of 2.0, which is only for information. The two states' parabolas cross 6.0 eV up, which is the classical barrier to capture without light. Any error in HSE06's gap passes into these energies. With so little relaxation the barrier can't be told from noise either. In our tests in GaN, this method's emission peaks were 0.15 to 0.9 eV too low.", "Where Nb has a partly filled d or f shell, its levels are less sure, since r²SCAN misplaces such a shell. The spin isn't settled, since with no unpaired electrons the charge of 0 lies only about 0.01 eV higher than with two. That near the valence-band top, and at so high a charge, (+2/+1) may not lie in the gap at all, given the error of the correction for the cell's size.", "The level (+2/+1) lies inside r²SCAN's own valence band, and would leave the gap if it moved with that edge to HSE06's. Each charge's spin was chosen at a k-point that splits degenerate levels, and in PBEsol unless another came close there, so a higher one may be the true one. Only the nearest neighbours are listed, so longer bonds may be left out."], "on_the_method": {"known_error": "This sort of defect wasn't checked systematically, but donors' levels deeper than 0.1 eV were 0.4 eV from measured ones on average, and anion vacancies' 0.6 eV; formation energies were 0.5 eV off for Schottky and Frenkel pairs, nearly all in halides, and a like calculation of neutral oxygen vacancies was 0.8 eV off."}}, "run_times": {"this_property": ["Our DFT code, r²SCAN single point (8 atoms, 48 k-points): 9 s on 4 vCPUs (AMD EPYC).", "Our DFT code, HSE06 single point with band energies (8 atoms, 54 k-points, bands at 7 k-points): 76 s on 16 vCPUs (AMD EPYC).", "Our DFT code, r²SCAN single point with band energies (8 atoms, 108 k-points, bands at 4 k-points): 10 s on 4 vCPUs (AMD EPYC).", "Our DFT code, r²SCAN DFPT Γ-point phonons, permittivity and Born charges with their ground state (8 atoms, 96 k-points, further k-points of its own for the field's response): 42 s on 16 vCPUs (AMD EPYC).", "pydefect, finite-size charge corrections, 25 runs: 2 to 4 s each on 4 vCPUs, summing to 57 s.", "Its runs, timed or not, include those on the perfect crystal, and any on an element, but not those behind its hull of competing phases."]}}